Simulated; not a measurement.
{"formula": "Na2CuCrF7", "space_group": "Pnma", "property": "Bader charges", "method": {"name": "r²SCAN+U (U = 3 eV on Cu and 1 eV on Cr), with Bader's analysis of the density", "program": "our DFT code", "known_error": "In our tests on over 100 crystals, our DFT code's and VASP's mean charges of an element differed by 0.01 e in the median, and by about 0.3 e at most, in perchlorates, where our DFT code's match a calculation with all the electrons."}, "notes": ["Sites are numbered by element in the order of the structure's list, and are given only where an element's atoms differ by 0.05 e or more.", "A Bader charge is not an oxidation state: in a salt it's usually smaller, and in an alloy it also counts how the atoms share the space.", "Our own script averages the atoms' charges, and gives any maximum of the density on a bond between two like atoms of a non-metal or metalloid to those atoms.", "The remaining notes are on the crystal's structure and ground state.", "In our tests on five chlorides and bromides, the gap in r²SCAN with a U was up to 1.5 eV too narrow. We have tested no fluoride, whose gap may be several eV too narrow.", "r²SCAN+U can choose the wrong magnetic order, or give one to a crystal that really has none."], "caution": "The crystal's structure or ground state is in some doubt; see the notes after the results.", "structure": {"cell": {"a": 10.325, "b": 7.043, "c": 7.525}, "sites": [["Na", "4a", 0, 0, 0], ["Na", "4c", 0.2474, 0.25, 0.2813], ["Cu", "4b", 0, 0, 0.5], ["Cr", "4c", 0.2376, 0.25, 0.7852], ["F", "4c", 0.0076, 0.25, 0.407], ["F", "4c", 0.1535, 0.25, 0.0148], ["F", "4c", 0.3265, 0.25, 0.5589], ["F", "8d", 0.1211, 0.0488, 0.731], ["F", "8d", 0.1483, 0.5473, 0.3495]], "relaxed_in": "r²SCAN+U (U = 3 eV on Cu and 1 eV on Cr)", "starting_structure": "a calculated one from the Materials Project"}, "values": {"mean_charges_e": {"Na": 0.92, "Cu": 1.47, "Cr": 2.06, "F": -0.77}, "charges_of_unlike_sites_e": {"F1": -0.74, "F2": -0.79, "F3": -0.79, "F4": -0.77, "F5": -0.75}, "mean_basin_volumes_Å3": {"Na": 8.9, "Cu": 8.6, "Cr": 7.6, "F": 14.7}}, "ground_state": {"method": "r²SCAN+U", "program": "our DFT code", "energy_above_hull_meV_per_atom": 6, "magnetic_order": "antiferromagnetic"}, "notes_on_the_results": {"notes": ["The remaining notes are on the crystal's structure and ground state.", "In its magnetic order, a distortion shifts atoms by up to 0.01 Å, which is averaged out in the structure that is given."]}, "run_times": {"this_property": ["Our DFT code, r²SCAN+U single point with Bader charges (88 atoms, 36 k-points, spin-polarised): 7.9 min on 16 vCPUs (AMD EPYC)."]}}